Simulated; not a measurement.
{"film": "Mo5Si3", "face": "Mo₅Si₃(110)", "precursor": "MoO2Br2", "co_reactants": ["SiH4"], "about": "A calculated cycle of thermal atomic layer deposition (ALD), in growth on one face of the film itself, so it says nothing of nucleation on another material. Its values are calculated, and use a measurement only where they say so. The precursor and the process may never have been tried, and volatility wasn't calculated. * marks an adsorbed species, (g) a gas and (s) a solid. Formulas show which atoms are joined, and no multiple bonds.", "caveat": "In rev-vdW-DF2's tests of this slab with Cl, CO and an adatom, a finer k-mesh than the energies' moved an energy of adsorption by up to 0.01 eV (0.7%), a wider cell (where the site was the same) by 0.010 eV (0.5%), and more held layers by 0.11 eV (5.8%), where the percentages are of those energies' mean size.", "series": ["Thermal ALD on Mo₅Si₃(110) with SiH4, in which the metal's precursor changes", "Thermal ALD on Mo₅Si₃(110) from MoO2Br2, in which the co-reactant changes", "Thermal ALD from MoO2Br2 and SiH4, in which the film or its face changes"], "conditions": "MoO2Br2 at 10 Pa for 2 s, then SiH4 at 100 Pa for 10 s, each followed by 5 s in vacuum.", "method": {"slab": "The slab was cut from the crystal at rev-vdW-DF2's lattice (a = 9.661, c = 4.905 Å), and is 6.8 Å thick, with its lowest 39% of atoms held and Si outermost. In rev-vdW-DF2 it had the lowest surface energy of 18 endings of 3 low-index faces that aren't polar, each in its smallest cell, at chemical potentials midway between those of the film's equilibria with its two neighbouring solids.", "dft": "Plane-wave PAW DFT in our DFT code. Each adsorbed fragment and each step was calculated alone on a slab about 11 to 14 Å wide. Learned potentials proposed poses and paths, and rev-vdW-DF2 gave the structures and the adsorbates' harmonic vibrations. r²SCAN+rVV10, optB88-vdW and RPBE are single points on those. optB88-vdW is close kin to rev-vdW-DF2, so their agreement shows little. RPBE has no dispersion, and can leave a molecule unbound on those structures, which acts as a false barrier to its landing, so its kinetics means little for bulky precursors.", "network": "The steps were listed by rule: the loss of each ligand, the scissions of small fragments, chosen transfers of H and of ligands, and the ways to volatile products. A step outside that list may be faster. A metal complex or silane that any of our cycles doses is taken only in the pose in which it lands, even where a step makes it on the face. Some have a form that is lower by 0.2 to about 2 eV, so such a step can be far too slow.", "rates": "Harmonic transition-state theory, on the adsorbates' own modes less a saddle's lowest, with those under 50 cm⁻¹ raised to that, and ideal gases with their full entropy. There's no tunnelling, and equivalent paths count once. Diffusion and a molecule's landing in its adsorbed state are assumed to have no barrier. An atom joins or leaves a solid, with no barrier, as a bare adatom. On a flat face a lone one usually lies well above the solid, so the last ligand may leave more easily at a real step or island. A metal atom can also do so with one of the face's O, as at a kink, and in a further run with one halogen. Either can give etching, which may or may not be real. Where DFT's layers of a compound film's own elements, or of Al or Zn, gather into islands, atoms also pass straight between those and the solids, which can speed etching as well as growth, though a step's values are a lone adatom's. Other atoms first have to leave theirs.", "simulation": "Our own mean-field rate equations, with 15 sites a nm² and nothing fitted to measurements, ran from the clean face for up to 100 cycles. Residues can go on building up for thousands, so even a growth that isn't marked as still changing may later fall, or stop. By-products never return, one with a metal, Si or B but no C or H leaves no faster than its vapour pressure in that functional allows (where it isn't also a reactant, and the calculated solids and 100 Pa of O2 can make it up; RPBE's is often many powers of ten above the others', and can give false etching), and the face keeps its structure. In a cycle, residues stay on top and block the face, and a solid that their chemical potentials favour is only noted. The precursor was also run by itself, on the steps that all its cycles on this face share, and once more with its metal's carbides, nitrides, oxides and phosphides free to grow and one atomic layer of the film within reach. Any carbon of its own can also become graphite, with no barrier, in a third such run, and in no other. In those three its own O, and its N except on a nitride, are crowded as its other fragments are. No other solid has a surface of its own, so the model can miss the growth of an oxide that ends a real window. The cycles ended sooner only where they repeated exactly, or were very slow to integrate. Any others are marked as still changing if their deposit varied by over 5% plus 0.005 atoms a nm² in the last 30, unless they swing. A swing's mean can depend on the time steps. The metal and each calculated compound of the film's two elements can grow, with no barrier to nucleation or to mixing, though a bare metal atom reaches a compound only through its pure solid, and one atomic layer of the earlier film can react in each cycle, or in the whole of a reactant's run by itself. Many windows rest on that depth. Si or B that nothing takes up stays adsorbed, so its dose limits itself by assumption. Bare foreign adatoms that are under 1e-20 a site name no solid, unless the face also holds islands of them, or bare carbon chains.", "crowding": "A fragment's binding weakens as in DFT's layers of it, or of one with the same two or more atoms other than H, and steeply beyond the densest, which a small cell can make too sharp for a large ligand. Any other, and NH3, is raised by the layer's spreading pressure times its van der Waals footprint, and if it's volatile by at most its binding. Any attraction in DFT's layers is left out, unless single atoms gather into islands. A gas with a calculated vapour pressure counts as volatile above 1e-4 Pa, a sharp switch that can itself start or stop the growth. Only this cycle's own layers lend their curves, so another cycle on this face may crowd the same fragment differently. A molecule that may lie on top of the layer takes almost no room, so one that evaporates slowly can pile up past a layer. A metal complex's saddle is raised as its reactants are, and any other by the mean of its two sides. There are no hydrogen bonds between unlike species, so NH3 and H2O are hindered too much. In 5678 of our rev-vdW-DF2 calculations of a fragment or a saddle in a layer of another, made after this rule was chosen, the mean rise was 0.52 eV, and 0.80 eV by this rule, whose mean error was 0.50 eV (77% of the rises' mean size). 40% of those layers were of O, CO, Cl or F, and 75% on pure metals. A full layer can jam, since a step's products need their whole size in it, which can give a false lack of growth. Growth can be very sensitive to those sizes: making one residue 7% smaller cut one cycle's a hundredfold, and giving fragments that differ only in H their own sizes, in place of one, moved some onsets by over 200 K, in several functionals alike. The model also assumes that H crowds only H, that bare metal atoms crowd only each other, that a co-reactant's own O, N, halogen, Si, B, Al or Zn species crowd only each other (but for O beside a halide or oxide precursor), and that all the rest crowd each other. In DFT's layers those groups do crowd each other. The assumption stands in for a real layer's defects and for reactions on top of it, so the groups' amounts can add up to more than a real face holds. One further run has a single group."}, "checks_against_measurements": ["This model missed our pass mark against published processes (70% of each outcome right, and temperatures within 50 K, better than guessing their median and 75% in order). So did an earlier version, whose cases guided its changes. It ran at its own doses, on flat faces, and is fitted to no case, but wasn't built blind to any. Growth counted, self-limited or not, at any temperature that the paper tried, unless one foreign solid stayed favoured. The figures are rev-vdW-DF2's. Its new cases are too few for a pass. Of 6 processes that grew the metal, it grew it in 3, but all of those are just old cases with one more dose. In 6 that grew an oxide or a nitride, it grew no metal, but nothing else either. For 7 precursors, its temperatures of decomposition were a mean 219 K from the published ones (42% of the absolute temperature; +162 K with its sign), or 120 K (23%; +40 K) if their carbon can become graphite, against 85 K for guessing their median. Many of the published ones are only upper bounds, and one is disputed. On the old cases, which are no test of the changes, it grew the metal in 19 of the 24 that did (RPBE in 4, and rev-vdW-DF2 in 2 if every adsorbate crowds every other), and wrongly in 3 of the 11 that didn't. It was off by 78 K (16%; +58 K) in 18 lowest reported temperatures of growth, against 47 K for guessing, and by 267 K (50%; +255 K) in 8 of decomposition, or 126 K (24%; +37 K) with graphite, against 86 K. Temperatures outside 50 to 650 °C count as those ends, and without graphite 9 of the 15 precursors didn't decompose below 650 °C. Most of the processes that grew the metal burn the ligands of Ru, Rh or Ir, and none confirms the model's growth from a chloride, or of a silicide or an aluminide.", "The model also missed our pass mark on published processes for Co, Cu, Ni, Pt, W and four nitrides, with no silicide or aluminide among them. They were listed beforehand, but the model was then changed after runs on closely related cycles, and a few weren't calculated. In rev-vdW-DF2 it grew the metal in 13 of 15 that did (7 if every adsorbate crowds every other, and 4 in RPBE), though two of those were only a Cu precursor's own decomposition. The count stayed at 13 until more of nitrogen's steps were added, which made it 14, but that came after these results had been seen, so the gain is no test. It grew the metal in just 2 of 12 more that had been set aside as poorer tests. It grew a conducting nitride in 2 of 10 that did, and only from 450 °C. Of 28 that gave an oxide, another nitride or nothing, it wrongly grew the conductor in 11 (4 with that crowding), and nothing in 14. With O₂ or O₃ as the only co-reactant, all 12 processes of Co, Cu, Ni and W really gave oxides, but it gave the metal in 7. It was off by a mean 122 K (23% of the absolute temperature; +89 K with its sign) in 11 lowest reported temperatures of growth, most of all on the nitrides, against 79 K for guessing their median. In 11 temperatures of decomposition, many only bounds and none on Cu or Ni, it was off by 264 K (51%; +264 K), or 135 K (26%; +84 K) with graphite, against 66 K. Those figures count as 650 °C the 2 that didn't grow below that, and the 7 that didn't decompose (1 with graphite).", "Against the tabulated enthalpies of 26 whole reactions of 12 precursors (halides, carbonyls and RuO₄), for each molecule of precursor, the mean absolute error was 1.57 eV (47% of the mean size) in rev-vdW-DF2, 1.59 (47%) in r²SCAN+rVV10, 1.94 (57%) in optB88-vdW and 1.76 (52%) in RPBE. Every one was too far uphill in every method, so the methods' spread doesn't show this error. VASP repeated three of them in all but RPBE, and was a further 0.05 to 0.36 eV uphill (2% to 13% of the error). In rev-vdW-DF2, 93 differences between them of over 0.3 eV (5.1 on average) were 15% off, and 95% had the right sign. So rev-vdW-DF2 missed our pass mark (0.5 eV and 15%). For 3 that burn two precursors' ligands, the mean absolute error was 5.53 eV (8.9% of the mean size) in rev-vdW-DF2, 4.46 (7.1%) in r²SCAN+rVV10, 5.67 (9.1%) in optB88-vdW and 4.88 (7.8%) in RPBE. So rev-vdW-DF2 missed our pass mark (the same).", "Against 15 barriers of small molecules on Ru, Rh, Ir and NiAl, derived from measurements (three are those of functionals that match molecular beams, one of them RPBE), the mean absolute error was 0.41 eV (46% of the mean size) in rev-vdW-DF2, 0.50 (55%) in r²SCAN+rVV10, 0.35 (39%) in optB88-vdW and 0.16 (18%) in RPBE. On average rev-vdW-DF2 put the 7 from the gas 0.56 eV (77%) too low, the 5 splittings on the surface 0.29 eV (31%) too low and the 3 recombinations 0.28 eV (22%) too high. In rev-vdW-DF2, 29 differences between them of over 0.2 eV (0.87 on average) were 58% off, and 86% had the right sign. So rev-vdW-DF2 missed our pass mark (0.2 eV and 25%, with differences under 50% off and 85% right in sign). RPBE met it. Trends between faces are barely tested. No measured case had a halogen, a precursor or a large ligand, or was on Mo or a silicide.", "Against 9 binding energies of H, O and small molecules on Ru, Rh and Ir, derived from measurements, the mean absolute error was 0.33 eV (29% of the mean size) in rev-vdW-DF2, 0.49 (43%) in r²SCAN+rVV10, 0.33 (29%) in optB88-vdW and 0.29 (25%) in RPBE. In rev-vdW-DF2, all of them were too strong. RPBE's error is mostly that of NH₃ and two alkanes, which it binds too weakly or not at all. In rev-vdW-DF2, 7 differences between them of over 0.2 eV (0.61 on average) were 25% off, and 100% had the right sign. So rev-vdW-DF2 missed our pass mark (0.2 eV and 25%, with differences under 50% off and 85% right in sign). Trends between faces are barely tested. No measured case had a halogen, a precursor or a large ligand, or was on Mo or a compound."], "this_network": {"fragments": 45, "steps": {"with a saddle": 58, "with no saddle on their lowest proposed path": 6, "with an estimated top": 6, "dropped, since a fragment of theirs falls apart by itself": 1}, "layers": 8}, "how_steps_are_given": "Each functional's list is the reaction energy and the barrier (electronic, in eV), and log10 of the rate constant per second at 200, 300 and 400 °C. All are for the bare face, and count from reactants that lie apart, so crowding changes them. A rate is the constant times each reactant's coverage, and a landing's is for one site at its dose's pressure. The bonds and the prefactor are rev-vdW-DF2's, and the prefactor goes with the electronic barrier at 300 °C. The lists of fastest steps rank only scissions, chosen transfers and desorption, and not additions or most other reverse steps, which may be faster.", "cycle": {"simulation": "rev-vdW-DF2's at 575 °C", "outcome": "self-limited growth, off the film's composition, with solid SiO2 favoured", "its last cycle's balance for each Mo atom, to two figures, without traces but with side reactions, which an endless supply of gas can make huge": "1.4 MoO2Br2(g) + 5.4 SiH4(g) → MoSi2(s) + 0.061 MoOBr3(g) + 0.33 MoOBr2(g) + 0.97 SiBr2(g) + 2.4 SiO(g) + 11 H2(g)", "route": "One closed route along that cycle's net flows, for one unit of MoSi2. Others run beside it, so its net reaction needn't be the balance.", "net": {"reaction": "MoO2Br2(g) + 5 SiH4(g) → MoSi2(s) + SiBr2(g) + 2 SiO(g) + 10 H2(g)", "electronic energy, and free energy at 200, 300 and 400 °C with each gas at 1 bar, in eV": {"rev-vdW-DF2": [1.21, -3.04, -3.84, -4.67], "r²SCAN+rVV10": [2.19, -2.07, -2.87, -3.7], "optB88-vdW": [1.78, -2.47, -3.28, -4.1], "RPBE": [2.06, -2.2, -3.0, -3.82]}, "agreement": "The functionals agree on the sign at 300 °C, where they differ by up to 0.97 eV, or 30% of its mean size.", "by_other_methods": {"about": "Enthalpy at 298 K, partly from measurement. The gases and the solid's free atoms are in each method, in Gaussians, with rev-vdW-DF2's vibrations. The atoms condense by their elements' measured enthalpies of sublimation (CRC Handbook, 2000), and a compound forms from its elements in rev-vdW-DF2. It has no spin–orbit coupling, whose lowering of a heavy atom would put deposition further downhill. No rate or simulation uses it. Against the tabulated enthalpies of 12 reductions of gaseous halides and oxides by H₂, the mean absolute error was 0.46 eV (20% of the mean size) in ωB97M-V, 0.55 (23%) in ωB97M(2) and 0.35 (15%) in CCSD(T). So ωB97M-V missed our pass mark (0.5 eV and 15%). On the 26 reactions by which the slabs' methods were checked, the mean absolute error was 0.72 eV (21% of the mean size) in ωB97M-V, 0.85 (25%) in ωB97M(2) and 0.32 (9.4%) in CCSD(T). On the 3 that burn ligands, the mean absolute error was 1.68 eV (2.7% of the mean size) in ωB97M-V, 1.68 (2.7%) in ωB97M(2) and 0.32 (2.1%) in CCSD(T) (on the 1 that gave a value). No scored case had Rh or Ir.", "enthalpy_at_25_°C_eV": {"CCSD(T)": -0.01, "ωB97M-V": -0.38, "ωB97M(2)": 0.62}}}, "doses": [{"dose": "MoO2Br2", "sum": "MoO2Br2(g) + 5 Si* → MoSi2(s) + SiBr2(g) + 2 SiO(g)", "steps": [{"step": "MoO2Br2(g) → MoO2Br2*", "rev-vdW-DF2": [-2.96, 0.0, 3.7, 3.6, 3.6], "r²SCAN+rVV10": [-3.33, 0.0, 3.7, 3.6, 3.6], "optB88-vdW": [-2.85, 0.0, 3.7, 3.6, 3.6], "RPBE": [-0.96, 0.0, 3.7, 3.6, 3.6]}, {"step": "MoO2Br2* → MoO2Br* + Br*, with no saddle by assumption", "note": "Many starts of MoO2Br2* fell apart as they relaxed on the learned potential PET-MAD, so the simulation lets it split and rejoin with no saddle, beside any path that has one. DFT didn't test that.", "reaction_energy_eV": {"rev-vdW-DF2": -0.78, "r²SCAN+rVV10": -0.75, "optB88-vdW": -0.81, "RPBE": -0.83}}, {"step": "MoO2Br* → MoO2* + Br*", "note": "Its lowest proposed path only rose, with no saddle, so the barrier is a lower bound for that path.", "rev-vdW-DF2": [0.05, 0.4, 8.8, 9.6, 10.1], "r²SCAN+rVV10": [0.11, 0.46, 8.2, 9.0, 9.6], "optB88-vdW": [0.01, 0.35, 9.3, 10.0, 10.5], "RPBE": [-0.24, 0.04, 12.6, 12.7, 12.8], "log10_prefactor": 13.0}, {"step": "MoO2* → MoO* + O*", "rev-vdW-DF2": [-0.22, 0.32, 9.1, 9.7, 10.2], "r²SCAN+rVV10": [-0.25, 0.36, 8.7, 9.4, 9.9], "optB88-vdW": [-0.22, 0.32, 9.2, 9.8, 10.2], "RPBE": [-0.27, 0.22, 10.2, 10.6, 10.9], "bonds_at_the_saddle": "Mo–O 3.18 Å", "log10_prefactor": 12.6}, {"step": "MoO* → Mo(s) + O*, as at a kink, with no saddle by assumption", "reaction_energy_eV": {"rev-vdW-DF2": -1.42, "r²SCAN+rVV10": -1.5, "optB88-vdW": -1.4, "RPBE": -0.92}}, {"step": "1/2 Mo(s) + Si* → 1/2 MoSi2(s)", "times": "2", "reaction_energy_eV": {"rev-vdW-DF2": -0.9, "r²SCAN+rVV10": -0.98, "optB88-vdW": -0.83, "RPBE": -0.88}}, {"step": "Si* + O* → SiO*", "times": "2", "rev-vdW-DF2": [0.19, 0.59, 6.7, 7.8, 8.6], "r²SCAN+rVV10": [0.29, 0.74, 5.2, 6.5, 7.5], "optB88-vdW": [0.12, 0.58, 6.9, 8.0, 8.7], "RPBE": [0.26, 0.59, 6.8, 7.8, 8.6], "bonds_at_the_saddle": "O–Si 2.30 Å", "log10_prefactor": 13.0}, {"step": "SiO* → SiO(g)", "times": "2", "rev-vdW-DF2": [2.32, 2.32, -7.3, -3.2, -0.3], "r²SCAN+rVV10": [2.62, 2.62, -10.6, -5.8, -2.6], "optB88-vdW": [2.24, 2.24, -6.5, -2.5, 0.3], "RPBE": [1.66, 1.66, -0.3, 2.6, 4.7], "log10_prefactor": 17.2}, {"step": "Br* + Si* → SiBr*", "rev-vdW-DF2": [0.26, 1.01, 2.1, 3.9, 5.3], "r²SCAN+rVV10": [0.26, 1.18, 0.2, 2.4, 4.0], "optB88-vdW": [0.2, 0.95, 2.7, 4.5, 5.7], "RPBE": [0.1, 1.1, 1.1, 3.1, 4.6], "bonds_at_the_saddle": "Si–Br 2.64 Å", "log10_prefactor": 12.8}, {"step": "SiBr* + Br* → SiBr2*", "rev-vdW-DF2": [0.48, 1.05, 1.7, 3.6, 5.0], "r²SCAN+rVV10": [0.52, 1.16, 0.5, 2.6, 4.1], "optB88-vdW": [0.44, 1.04, 1.8, 3.7, 5.1], "RPBE": [0.39, 1.02, 2.0, 3.9, 5.2], "bonds_at_the_saddle": "Br–Si 2.74 Å", "log10_prefactor": 12.9}, {"step": "SiBr2* → SiBr2(g)", "rev-vdW-DF2": [2.64, 2.64, -10.1, -5.4, -2.1], "r²SCAN+rVV10": [2.96, 2.96, -13.5, -8.2, -4.5], "optB88-vdW": [2.63, 2.63, -10.0, -5.3, -2.0], "RPBE": [1.8, 1.8, -1.2, 2.0, 4.2], "log10_prefactor": 17.8}]}, {"dose": "SiH4", "sum": "5 SiH4(g) → 10 H2(g) + 5 Si*", "steps": [{"step": "SiH4(g) → SiH4*", "times": "5", "rev-vdW-DF2": [-1.12, 0.0, 5.2, 5.1, 5.1], "r²SCAN+rVV10": [-1.26, 0.0, 5.2, 5.1, 5.1], "optB88-vdW": [-1.0, 0.0, 5.2, 5.1, 5.1], "RPBE": [-0.52, 0.0, 5.2, 5.1, 5.1]}, {"step": "SiH4* → SiH3* + H*, with no saddle by assumption", "times": "5", "note": "Many starts of SiH4* fell apart as they relaxed on the learned potential PET-MAD, so the simulation lets it split and rejoin with no saddle, beside any path that has one. DFT didn't test that.", "reaction_energy_eV": {"rev-vdW-DF2": -0.72, "r²SCAN+rVV10": -0.73, "optB88-vdW": -0.76, "RPBE": -0.71}}, {"step": "SiH3* → SiH2* + H*", "times": "5", "rev-vdW-DF2": [0.0, 0.61, 6.9, 7.9, 8.7], "r²SCAN+rVV10": [0.0, 0.59, 7.1, 8.1, 8.8], "optB88-vdW": [0.0, 0.64, 6.5, 7.6, 8.4], "RPBE": [0.01, 0.56, 7.4, 8.3, 9.0], "bonds_at_the_saddle": "Si–H 1.83 Å", "log10_prefactor": 13.3}, {"step": "SiH2* → SiH* + H*", "times": "5", "rev-vdW-DF2": [-0.3, 0.32, 9.5, 10.0, 10.4], "r²SCAN+rVV10": [-0.38, 0.19, 10.9, 11.2, 11.4], "optB88-vdW": [-0.24, 0.39, 8.8, 9.4, 9.9], "RPBE": [-0.25, 0.24, 10.3, 10.7, 10.9], "bonds_at_the_saddle": "Si–H 1.88 Å", "log10_prefactor": 12.8}, {"step": "SiH* → Si* + H*", "times": "5", "rev-vdW-DF2": [0.0, 0.35, 9.8, 10.4, 10.8], "r²SCAN+rVV10": [0.0, 0.4, 9.2, 9.9, 10.4], "optB88-vdW": [0.08, 0.36, 9.7, 10.3, 10.7], "RPBE": [-0.04, 0.26, 10.7, 11.2, 11.5], "bonds_at_the_saddle": "Si–H 2.01 Å", "log10_prefactor": 13.5}, {"step": "2 H* → H2*", "times": "10", "note": "Its top is the highest of several saddles.", "rev-vdW-DF2": [1.01, 1.18, 2.1, 4.3, 6.0], "r²SCAN+rVV10": [1.17, 1.29, 0.9, 3.4, 5.2], "optB88-vdW": [0.96, 1.14, 2.5, 4.7, 6.3], "RPBE": [0.86, 1.11, 2.8, 5.0, 6.5], "bonds_at_the_saddle": "H–H 0.76 Å", "log10_prefactor": 14.8}, {"step": "H2* → H2(g)", "times": "10", "rev-vdW-DF2": [0.06, 0.06, 11.4, 11.4, 11.3], "r²SCAN+rVV10": [0.05, 0.05, 11.5, 11.4, 11.4], "optB88-vdW": [0.07, 0.07, 11.3, 11.2, 11.2], "RPBE": [-0.01, 0.0, 12.2, 12.0, 11.8], "log10_prefactor": 11.9}]}]}, "competing_reactions": {"fastest_steps_of_each_reactant_and_ligand": {"MoO2Br2*": [{"step": "MoO2Br2* → MoO2Br* + Br*, with no saddle by assumption", "values": "as above"}, {"step": "MoO2Br2* → MoOBr2* + O*", "rev-vdW-DF2": [-1.03, 0.4, 9.0, 9.7, 10.2], "r²SCAN+rVV10": [-1.1, 0.45, 8.5, 9.3, 9.9], "optB88-vdW": [-1.04, 0.39, 9.1, 9.8, 10.3], "RPBE": [-1.03, 0.4, 9.0, 9.7, 10.3], "bonds_at_the_saddle": "Mo–O 2.38 Å", "log10_prefactor": 13.2}, {"step": "MoO2Br2* → MoO2Br* + Br*", "rev-vdW-DF2": [-0.78, 0.52, 8.1, 9.0, 9.7], "r²SCAN+rVV10": [-0.75, 0.62, 7.1, 8.2, 9.0], "optB88-vdW": [-0.81, 0.42, 9.2, 10.0, 10.5], "RPBE": [-0.83, 0.14, 12.1, 12.4, 12.5], "bonds_at_the_saddle": "Mo–Br 3.34 Å", "log10_prefactor": 13.6}, {"step": "MoO2Br2* → MoO2Br2(g)", "rev-vdW-DF2": [2.96, 2.96, -11.6, -6.2, -2.5], "r²SCAN+rVV10": [3.33, 3.33, -15.6, -9.6, -5.4], "optB88-vdW": [2.85, 2.85, -10.4, -5.3, -1.7], "RPBE": [0.96, 0.96, 9.7, 11.3, 12.4], "log10_prefactor": 19.7}], "SiH4*": [{"step": "SiH4* → SiH3* + H*, with no saddle by assumption", "values": "as above"}, {"step": "SiH4* → SiH3* + H*", "note": "Its top isn't a converged saddle, but is held where a learned potential's was.", "rev-vdW-DF2": [-0.72, 0.2, 10.9, 11.3, 11.6], "r²SCAN+rVV10": [-0.73, 0.23, 10.6, 11.1, 11.4], "optB88-vdW": [-0.76, 0.16, 11.4, 11.7, 11.9], "RPBE": [-0.71, 0.22, 10.7, 11.1, 11.4], "log10_prefactor": 13.1}, {"step": "SiH4* → SiH4(g)", "rev-vdW-DF2": [1.12, 1.12, 4.3, 6.3, 7.6], "r²SCAN+rVV10": [1.26, 1.26, 2.8, 5.1, 6.6], "optB88-vdW": [1.0, 1.0, 5.6, 7.3, 8.5], "RPBE": [0.52, 0.52, 10.7, 11.6, 12.2], "log10_prefactor": 16.1}]}, "the_precursor_alone": {"about": "One dose and purge of the precursor on the clean face at 400 °C, in rev-vdW-DF2's simulation.", "gases_given_off_less_taken_up_per_nm2": {"MoO2Br2(g)": -15, "MoOBr3(g)": 9.3, "MoBr4(g)": 0.051, "SiBr2(g)": 0.049, "MoOBr2(g)": 0.0085}, "left_on_each_nm2": {"O*": 20, "SiBr2*": 0.5}, "one_of_its_routes": "1/12 Mo5Si3(s) + MoO2Br2(g) → 1/4 Mo3Si(s) + 2/3 MoOBr3(g) + 4/3 O*", "steps": [{"step": "MoO2Br2(g) → MoO2Br2*", "values": "as above"}, {"step": "MoO2Br2* → MoOBr2* + O*", "times": "2/3", "values": "as above"}, {"step": "MoO2Br2* → MoO2Br* + Br*, with no saddle by assumption", "times": "1/3", "values": "as above"}, {"step": "MoO2Br* → MoO2* + Br*", "times": "1/3", "values": "as above"}, {"step": "MoOBr2* + Br* → MoOBr3*", "times": "2/3", "rev-vdW-DF2": [0.88, 1.13, 0.8, 2.8, 4.3], "r²SCAN+rVV10": [0.96, 1.21, -0.1, 2.2, 3.8], "optB88-vdW": [0.85, 1.09, 1.2, 3.2, 4.6], "RPBE": [0.72, 0.94, 2.8, 4.5, 5.7], "bonds_at_the_saddle": "Mo–Br 3.46 Å", "log10_prefactor": 12.8}, {"step": "MoOBr3* → MoOBr3(g)", "times": "2/3", "rev-vdW-DF2": [3.66, 3.66, -18.3, -11.7, -7.1], "r²SCAN+rVV10": [3.82, 3.82, -20.0, -13.1, -8.3], "optB88-vdW": [3.55, 3.55, -17.1, -10.7, -6.2], "RPBE": [1.78, 1.78, 1.7, 4.8, 7.0], "log10_prefactor": 20.5}, {"step": "MoO2* → MoO* + O*", "times": "1/3", "values": "as above"}, {"step": "MoO* → Mo(s) + O*, as at a kink, with no saddle by assumption", "times": "1/3", "values": "as above"}, {"step": "3/4 Mo5Si3(s) → 5/4 Mo3Si(s) + Si*", "times": "1/5", "reaction_energy_eV": {"rev-vdW-DF2": 0.93, "r²SCAN+rVV10": 1.01, "optB88-vdW": 0.9, "RPBE": 0.94}}, {"step": "5/3 Mo(s) + Si* → 1/3 Mo5Si3(s)", "times": "1/5", "reaction_energy_eV": {"rev-vdW-DF2": -1.21, "r²SCAN+rVV10": -1.34, "optB88-vdW": -1.14, "RPBE": -1.21}}]}, "by_thermodynamics": {"about": "Each reactant's most favourable overall reaction by itself or with the film, whatever its rate, among the calculated solids and this network's gases, by rev-vdW-DF2's free energy at 300 °C.", "MoO2Br2": {"reaction": "11/8 Mo5Si3(s) + MoO2Br2(g) → 21/8 Mo3Si(s) + SiO2(s) + 1/2 SiBr4(g)", "electronic energy, and free energy at 200, 300 and 400 °C with each gas at 1 bar, in eV": {"rev-vdW-DF2": [-3.68, -2.92, -2.78, -2.64], "r²SCAN+rVV10": [-4.26, -3.5, -3.36, -3.22], "optB88-vdW": [-3.89, -3.13, -2.99, -2.85], "RPBE": [-2.57, -1.81, -1.67, -1.53]}, "agreement": "The functionals agree on the sign at 300 °C, where they differ by up to 1.69 eV, or 63% of its mean size."}, "SiH4": {"reaction": "1/7 Mo5Si3(s) + SiH4(g) → 5/7 MoSi2(s) + 2 H2(g)", "electronic energy, and free energy at 200, 300 and 400 °C with each gas at 1 bar, in eV": {"rev-vdW-DF2": [-0.77, -1.26, -1.35, -1.44], "r²SCAN+rVV10": [-0.77, -1.25, -1.34, -1.44], "optB88-vdW": [-0.55, -1.04, -1.13, -1.22], "RPBE": [-0.56, -1.04, -1.13, -1.23]}, "agreement": "The functionals agree on the sign at 300 °C, where they differ by up to 0.22 eV, or 18% of its mean size."}}, "decomposition_in_the_gas": {"method": "Single points in Gaussian bases in our DFT code, on PBE0-D3(BJ) structures, for the single steps that a search with the learned potential OrbMol-v2 found likeliest. Saddles have transition-state theory's rates, and bonds that break without one a ceiling, from rejoining at every collision. The rates are for 10 Pa of the vapour in 100 Pa of N2, and are forward ones alone, so less is lost where the products rejoin. Surfaces, chains and routes of several steps aren't counted, and can be far faster. Against 5 measured rates of silanes' and aluminium alkyls' eliminations at high pressure, the rates were off by a mean factor of 18.1 in ωB97M-V, 19.8 in PBE0-D3(BJ) and 86.0 in r²SCAN-D4. As free-energy barriers, in ωB97M-V, 8 differences between them of over 0.2 eV (0.68 on average) were 29% off, and 100% had the right sign. So ωB97M-V missed our pass mark (tenfold, with differences under 50% off and 85% right in sign). No transition metal's rate was checked, nor the slowing at low pressure. These rates aren't in the simulation.", "MoO2Br2": {"fastest_at_400_°C": "MoO2Br2 → MoO2Br + Br", "log10 of a ceiling on the calculated channels' forward rate per second at 200, 300 and 400 °C": {"ωB97M-V": [-20.3, -14.4, -10.3], "PBE0-D3(BJ)": [-22.4, -16.1, -11.7], "r²SCAN-D4": [-24.1, -17.5, -12.9], "ωB97M(2)": [-22.9, -16.5, -12.0], "CCSD(T)": [-22.0, -15.8, -11.5]}}, "SiH4": {"fastest_at_400_°C": "SiH4 → SiH2 + H2", "doubts": ["This molecule is one of the check's. At 837 °C and high pressure, ωB97M-V's rate for single molecules is 7.4 times too slow."], "log10 of the calculated channels' forward rate per second at 200, 300 and 400 °C": {"ωB97M-V": [-13.9, -9.4, -6.3], "PBE0-D3(BJ)": [-14.8, -10.2, -6.9], "r²SCAN-D4": [-15.2, -10.5, -7.2], "ωB97M(2)": [-14.9, -10.2, -7.0], "CCSD(T)": [-14.4, -9.8, -6.7]}}}}, "simulated_growth": {"about": "Simulated every 25 °C. Growth is the metal's atoms a nm² in the last cycle, and counts from 0.15. It's unlimited, as in chemical vapour deposition, if it's over 30 or if a dose of the precursor by itself still deposits over a quarter as much after 200 to 1,900 s of it, on the shared steps, which lack any traps or routes that this cycle's add. That deposit may then still be changing, by tenfold or more. What one reactant deposits otherwise is named at about that share, and etching is a net loss of the metal. Such rates assume an endless supply of gas. Self-limited growth needn't be saturated, since the cycle may clear the residues that stop a reactant by itself. A window is where growth is self-limited, the metal's share of the deposit is within 9 at.% of the film's, the precursor doesn't go on depositing with its residues, and no foreign solid is named. One is named only if it's favoured at the end of every dose (in unlimited growth, of the precursor's), among the elements and the incomplete set of compounds, nearly all binary, that were calculated. The face also has to hold over one atom a nm² of each of its foreign elements, even if only in whole ligands, so a solid may be favoured within a window too. Of several, the one that gains most for each of its atoms is named, though another may be more stable. Where the cycles swing, and no solid passes that test in all of them, one that passes it in over half of them is named. All four functionals put every checked deposition from a halide, a carbonyl or RuO4 too far uphill, by about half of its enthalpy's mean size, so a lack of growth, or etching, may be false even where they agree.", "doubt": "MoOBr2 or SiO leaves as fast as its vapour pressure in the model allows at 550 to 650 °C in rev-vdW-DF2; 375 °C in r²SCAN+rVV10; 550 to 650 °C in optB88-vdW; 425 to 550 °C in RPBE. That rate is an upper bound, and the pressure can be several powers of ten off, so any etching, onset or end of growth there is unsure. Near or below the simulated amounts of O*, DFT's layers rebuild the face or react, so their saturation is unsure, and a real face may go on reacting.", "rev-vdW-DF2": {"outcomes": {"50 to 550 °C": "no growth of Mo5Si3, with solid SiO2 favoured", "575 to 650 °C": "self-limited growth, off the film's composition, with solid SiO2 favoured"}, "°C": [100, 150, 200, 250, 300, 350, 400], "Mo in a cycle": [0, 0, 0, 0, 0, 0, 0], "Si in a cycle": [0, 0.0086, 0, 0, 0, 0, 0], "Mo from the precursor alone": [0, 0.0092, 0, 0, 0, 0, 0], "still_changing_in_the_last_cycle": "150 °C", "earlier_cycles_that_did_grow_where_the_last_doesn't,_if_ten_or_more": {"175 °C": 15}, "where_the_layer_swings_from_cycle_to_cycle_so_that_the_last_ones'_mean_is_given": "625 °C", "at_400_°C_where_the_cycles_give_no_growth": {"left_on_each_nm2": {"O*": 20, "Si*": 18}}}, "r²SCAN+rVV10": {"outcomes": {"50 to 650 °C": "no growth of Mo5Si3, with solid SiO2 favoured"}, "°C": [100, 150, 200, 250, 300, 350, 400], "Mo in a cycle": [0, 0, 0, 0, 0, 0, 0], "Si in a cycle": [0, 0, 0, 0, 0, 0, 0], "Mo from the precursor alone": [0, 0, 0, 0, 0, 0, 0], "still_changing_in_the_last_cycle": "200 °C", "at_400_°C_where_the_cycles_give_no_growth": {"left_on_each_nm2": {"O*": 20, "Si*": 18}}}, "optB88-vdW": {"outcomes": {"50 to 575 °C": "no growth of Mo5Si3, with solid SiO2 favoured", "600 to 650 °C": "self-limited growth, off the film's composition, with solid SiO2 favoured"}, "°C": [100, 150, 200, 250, 300, 350, 400], "Mo in a cycle": [0, 0, 0, 0, 0, 0, 0], "Si in a cycle": [0, 0.008, 0, 0, 0, 0, 0], "Mo from the precursor alone": [0, 0.023, 0, 0, 0, 0, 0], "still_changing_in_the_last_cycle": "150 °C", "earlier_cycles_that_did_grow_where_the_last_doesn't,_if_ten_or_more": {"175 °C": 14}, "where_the_layer_swings_from_cycle_to_cycle_so_that_the_last_ones'_mean_is_given": "625 °C", "at_400_°C_where_the_cycles_give_no_growth": {"left_on_each_nm2": {"O*": 20, "Si*": 18}}}, "RPBE": {"outcomes": {"50 to 425 °C": "no growth of Mo5Si3, with solid SiO2 favoured", "450 to 475 °C": "self-limited growth, off the film's composition, with solid SiO2 favoured", "500 to 525 °C": "self-limited growth, off the film's composition", "550 to 650 °C": "self-limited growth, off the film's composition; a dose converts or removes nearly all of the main solid within reach, so the amounts may depend on that assumed depth"}, "°C": [100, 150, 200, 250, 300, 350, 400], "Mo in a cycle": [0, 0, 0, 0, 0, 0, 0.021], "Si in a cycle": [0.0094, 0, 0, 0, 0, 0, 0.042], "Mo from the precursor alone": [0, 0, 0, 0, 0, 0, -0.005], "still_changing_in_the_last_cycle": "125 °C", "at_400_°C_where_the_cycles_give_no_growth": {"left_on_each_nm2": {"Si*": 18, "O*": 9.9}, "most_limiting_step": "SiO* → SiO(g), in the dose and purge of SiH4. Its barrier on the bare face is 1.66 eV. Made ten times faster both ways, it raises the growth a few cycles later from 0.021 to 0.19, the most of 15 tried that pile up no residue. Over the last 20 of 200 more cycles the mean growth is 0.21 with that haste, and 0.021 without. The gas's vapour pressure may be what limits it."}}, "rev-vdW-DF2, if every adsorbate crowds every other": {"50 to 550 °C": "no growth of Mo5Si3, with solid SiO2 favoured", "575 to 650 °C": "self-limited growth, off the film's composition, with solid SiO2 favoured"}, "rev-vdW-DF2, if a metal atom can join or leave the film with one halogen, as at a kink": {"50 to 550 °C": "no growth of Mo5Si3, with solid SiO2 favoured", "575 to 650 °C": "self-limited growth, off the film's composition, with solid SiO2 favoured"}}, "one_simulated_cycle": {"about": "Cycle 5 of rev-vdW-DF2's simulation at 575 °C, on each nm². Only the largest amounts are given.", "doses": [{"dose": "MoO2Br2", "gases_given_off_less_taken_up": {"MoO2Br2(g)": -0.28, "SiBr2(g)": 0.19, "SiO(g)": 0.15, "MoOBr2(g)": 0.065, "MoOBr3(g)": 0.012}, "left_after_its_purge": {"O*": 20, "Si*": 17}, "change_in_solids": {"MoSi2(s)": 0.2}}, {"dose": "SiH4", "gases_given_off_less_taken_up": {"H2(g)": 2.1, "SiH4(g)": -1.1, "SiO(g)": 0.32}, "left_after_its_purge": {"O*": 20, "Si*": 18}, "change_in_solids": {}}]}, "simulated_window_up_to_400_°C": {"rev-vdW-DF2": "none", "r²SCAN+rVV10": "none", "optB88-vdW": "none", "RPBE": "none", "agreement": "No functional has one.", "rev-vdW-DF2, if every adsorbate crowds every other": "none", "rev-vdW-DF2, if a metal atom can join or leave the film with one halogen, as at a kink": "none"}}